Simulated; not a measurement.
{"formula": "Mg3V5O4(BO3)4", "space_group": "P1", "property": "orbital make-up of the electronic states", "method": {"name": "r²SCAN+U (U = 1 eV on V), with Löwdin's projections of the states", "program": "our DFT code", "known_error": "In our tests on eleven compounds of Cr to Ni, VASP's U, which acts on other orbitals than our DFT code's, gave the d states 1 to 9 points more of the valence edge, in one made the lowest empty state another band's, and moved the d states' centre up by up to 0.4 eV and the anion's p down by up to 0.6 in the five where those were compared, while another choice of orbitals often changes a share by 10 to 60% of itself."}, "notes": ["Our DFT code projects the states on free atoms' orbitals, made orthogonal by Löwdin's method, and our own script averages over energy, so counts and shares are approximate.", "A shell's centre is the mean energy of the middle 80% of its filled states, over all its element's atoms, and its marks are the means around their 10% and 90% points. Its count includes its share of the bonds, so a formally empty shell has one too.", "What a shell has below the lowest energy that is counted, as in the 2s bands of N, O and F, is left out, so its count can be short.", "Energies are from the valence-band top, and states are counted down to −12 eV. A shell may have gaps between its marks, so its centre is a mean and needn't be a level. Weight in a distant band can pull a mark far out, and the centre too.", "The U lowers the filled states of the shell that it acts on and raises the empty ones, so these figures depend on its size.", "The shares of the highest filled and the lowest empty state are means over any states that are degenerate with them. Those within 0.3 eV can differ, since a flatter band nearby can outweigh that state.", "The rest of the states lies in shells that aren't named, such as most elements' outer s, or in no orbital, as between the atoms. Most metals' empty p shells aren't projected on, so their neighbours' counts and shares take in part of that weight.", "The remaining notes are on the crystal's structure and ground state.", "In our tests on oxides, the gap in r²SCAN with a U missed measured ones by 0.5 eV on average, and was about as often too wide as too narrow.", "r²SCAN+U can choose the wrong magnetic order, or give one to a crystal that really has none.", "With a U, an order of the d orbitals can distort a crystal far more than it really does."], "caution": "The crystal's structure or ground state is in some doubt; see the notes after the results.", "values": {"filled_shells": {"V 3d": {"electrons_per_atom": 3.2, "centre_eV": -2.6, "lower_mark_eV": -6.7, "upper_mark_eV": -0.3}, "B 2p": {"electrons_per_atom": 1.0, "centre_eV": -7.17, "lower_mark_eV": -8.3, "upper_mark_eV": -5.1}, "O 2p": {"electrons_per_atom": 5.1, "centre_eV": -5.36, "lower_mark_eV": -8.2, "upper_mark_eV": -3.1}}, "shares_within_0.3_eV_of_the_valence_band_top_percent": {"V 3d": 86, "O 2p": 12, "B 2p": 1, "the rest": 1}, "shares_within_0.3_eV_of_the_conduction_band_bottom_percent": {"V 3d": 88, "O 2p": 10, "the rest": 1}, "shares_of_the_highest_filled_state_percent": {"V 3d": 85, "O 2p": 12, "B 2p": 1, "the rest": 1}, "shares_of_the_lowest_empty_state_percent": {"V 3d": 88, "O 2p": 10, "B 2p": 1, "the rest": 2}}, "structure": {"cell": {"a": 3.096, "b": 9.244, "c": 9.44, "alpha": 90.31, "beta": 90.17, "gamma": 90.38}, "sites": [["Mg", "1a", 0, 0, 0], ["Mg", "1a", 0.032, 0.4952, 0.8783], ["Mg", "1a", 0.4986, 0.2062, 0.3787], ["V", "1a", 0.0015, 0.9788, 0.627], ["V", "1a", 0.0129, 0.482, 0.2521], ["V", "1a", 0.5083, 0.7218, 0.1261], ["V", "1a", 0.5242, 0.219, 0.7502], ["V", "1a", 0.5441, 0.7171, 0.4994], ["B", "1a", 0.0099, 0.9413, 0.3126], ["B", "1a", 0.0295, 0.4375, 0.5611], ["B", "1a", 0.5073, 0.2669, 0.0598], ["B", "1a", 0.5168, 0.7637, 0.8217], ["O", "1a", 0.0004, 0.863, 0.1856], ["O", "1a", 0.0342, 0.5918, 0.0768], ["O", "1a", 0.0357, 0.3631, 0.6892], ["O", "1a", 0.0403, 0.8623, 0.4386], ["O", "1a", 0.0484, 0.5836, 0.5596], ["O", "1a", 0.4876, 0.112, 0.5737], ["O", "1a", 0.4967, 0.3436, 0.1896], ["O", "1a", 0.4966, 0.8446, 0.9466], ["O", "1a", 0.5005, 0.1226, 0.0584], ["O", "1a", 0.5114, 0.8383, 0.6928], ["O", "1a", 0.5291, 0.3453, 0.9342], ["O", "1a", 0.5371, 0.6199, 0.8247], ["O", "1a", 0.5412, 0.6129, 0.3065], ["O", "1a", 0.9934, 0.0847, 0.3169], ["O", "1a", 0.9959, 0.093, 0.8049], ["O", "1a", 0.9997, 0.3604, 0.4343]], "relaxed_in": "r²SCAN+U (U = 1 eV on V)", "starting_structure": "a guess, made by putting other elements into another crystal's structure, and relaxing or resizing it with learned potentials"}, "ground_state": {"method": "r²SCAN+U", "program": "our DFT code", "energy_above_hull_meV_per_atom": 7, "magnetic_order": "antiferromagnetic"}, "notes_on_the_results": {"notes": ["The remaining notes are on the crystal's structure and ground state.", "The crystal's relaxation began in space group Pm with 28 atoms in the primitive cell, and didn't keep that symmetry.", "Against the structure on which the magnetic orders were first compared, the lowest one's relaxation shifts atoms by up to 0.11 Å.", "The electrons with a U may settle in several states, and this is the lowest that a search found in this cell."]}, "run_times": {"this_property": ["Our DFT code, r²SCAN+U single point with density of states (56 atoms, 60 k-points, 360-point k-mesh for the density of states, spin-polarised): 11 min on 16 vCPUs (AMD EPYC)."]}}